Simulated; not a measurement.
{"formula": "MnNi12Si3", "space_group": "P4/mmm", "property": "magnetic moments under pressure", "method": {"name": "r²SCAN, from cells of slightly less and more volume with the shape and atoms relaxed, at 0 K", "program": "dft", "known_error": "In our tests of r²SCAN on three strongly magnetic metals, the net moment's fall with pressure was within 12% of the measured one in two of them, but three times too small in YFe₂, and in 29 crystals whose d ln m/d ln V was 1 or more, another meta-GGA found no magnetic order in half, and typically differed by a factor of two in the rest."}, "notes": ["The remaining notes are on the crystal's structure and ground state.", "r²SCAN can give a metal moments that are too large, or that the real one lacks, and can choose the wrong order."], "values": {"log_moment_slope_with_log_volume": 0.9, "hydrostatic_bulk_modulus_GPa": 223}, "structure": {"cell": {"a": 3.491, "c": 13.928}, "sites": [["Mn", "1a", 0, 0, 0], ["Ni", "1c", 0.5, 0.5, 0], ["Ni", "1d", 0.5, 0.5, 0.5], ["Ni", "2h", 0.5, 0.5, 0.2542], ["Ni", "4i", 0, 0.5, 0.1303], ["Ni", "4i", 0, 0.5, 0.3763], ["Si", "1b", 0, 0, 0.5], ["Si", "2g", 0, 0, 0.251]], "relaxed_in": "r²SCAN", "starting_structure": "a calculated one from the Alexandria database"}, "ground_state": {"method": "r²SCAN", "program": "dft", "energy_above_hull_meV_per_atom": 14, "magnetic_order": "ferromagnetic"}, "notes_on_the_results": {"notes": ["With 2% less and more volume (steps of 0.02 in ln V), and the shape and atoms relaxed, in the same magnetic order, the pressure changes by +4.66 and −4.24 GPa, which is a bulk modulus of 223 GPa. Each 1% of volume changes a by 0.33% and c by 0.33%.", "The integral of the spin density's size, which is 0.54 μB per atom, changes by −1.87% when squeezed and by +1.74% when stretched, so d ln m/d ln V is 0.90. The net moment changes by −0.109 and +0.098 μB per formula unit."]}, "run_times": {"this_property": ["r²SCAN relaxation in a fixed cell, 7 runs (16 atoms, 512 k-points, spin-polarised): from 12 s (1 step) to 68 s (3 steps) on 16 vCPUs, summing to 4.9 min."]}}